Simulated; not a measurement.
{"formula": "K10PbHf3Mo12O48", "space_group": "R-3", "property": "orbital make-up of the electronic states", "method": {"name": "r²SCAN, with Löwdin's projections of the states", "program": "our DFT code", "known_error": "In our tests on 61 crystals, our DFT code and VASP agreed within 0.05 eV on a centre and 1 point on a share nine times in ten, but another choice of orbitals often changes a share by 10 to 60% of itself, and typically moves a centre by 0.1 eV, or by 0.3 for an early metal's d and 0.7 for a metal's p."}, "notes": ["Our DFT code projects the states on free atoms' orbitals, made orthogonal by Löwdin's method, and our own script averages over energy, so counts and shares are approximate.", "A shell's centre is the mean energy of the middle 80% of its filled states, over all its element's atoms, and its marks are the means around their 10% and 90% points. Its count includes its share of the bonds, so a formally empty shell has one too.", "What a shell has below the lowest energy that is counted, as in the 2s bands of N, O and F, is left out, so its count can be short.", "Energies are from the valence-band top, and states are counted down to −12 eV, or −17 for K 3p and Pb 6s. A shell may have gaps between its marks, so its centre is a mean and needn't be a level. Weight in a distant band can pull a mark far out, and the centre too.", "The shares of the highest filled and the lowest empty state are means over any states that are degenerate with them. Those within 0.3 eV can differ, since a flatter band nearby can outweigh that state.", "The rest of the states lies in shells that aren't named, such as most elements' outer s, or in no orbital, as between the atoms. Most metals' empty p shells aren't projected on, so their neighbours' counts and shares take in part of that weight.", "These states are calculated without spin–orbit coupling, which would split Hf 5d and Pb 6p.", "The remaining notes are on the crystal's structure and ground state.", "In a wide-gap oxide of Ti, V, Nb, Ta, Mo or W, the gap in r²SCAN is typically 0 to 15% below the measured edge of absorption, by our tests."], "structure": {"cell": {"a": 10.66, "c": 38.06}, "sites": [["K", "6c", 0, 0, 0.1185], ["K", "6c", 0, 0, 0.348], ["K", "18f", 0.0208, 0.4016, 0.2525], ["Pb", "3a", 0, 0, 0], ["Hf", "3b", 0, 0, 0.5], ["Hf", "6c", 0, 0, 0.251], ["Mo", "18f", 0.0121, 0.3707, 0.3695], ["Mo", "18f", 0.0277, 0.6054, 0.863], ["O", "18f", 0.0101, 0.3064, 0.6575], ["O", "18f", 0.0198, 0.7648, 0.153], ["O", "18f", 0.0078, 0.8366, 0.9538], ["O", "18f", 0.0265, 0.7493, 0.8833], ["O", "18f", 0.0302, 0.2296, 0.3877], ["O", "18f", 0.0668, 0.1805, 0.4686], ["O", "18f", 0.062, 0.1791, 0.7184], ["O", "18f", 0.0771, 0.1825, 0.2189]], "relaxed_in": "r²SCAN", "starting_structure": "a calculated one from the Materials Project"}, "values": {"filled_shells": {"K 3p": {"electrons_per_atom": 6.0, "centre_eV": -11.8, "lower_mark_eV": -11.9, "upper_mark_eV": -11.7}, "Pb 6s": {"electrons_per_atom": 1.9, "centre_eV": -4.79, "lower_mark_eV": -6.8, "upper_mark_eV": 0.0}, "Pb 6p": {"electrons_per_atom": 0.8, "centre_eV": -3.5, "lower_mark_eV": -4.7, "upper_mark_eV": -1.4}, "Hf 5d": {"electrons_per_atom": 1.6, "centre_eV": -4.1, "lower_mark_eV": -5.4, "upper_mark_eV": -2.3}, "Mo 4d": {"electrons_per_atom": 3.4, "centre_eV": -4.26, "lower_mark_eV": -5.2, "upper_mark_eV": -3.3}, "O 2p": {"electrons_per_atom": 4.8, "centre_eV": -2.63, "lower_mark_eV": -4.8, "upper_mark_eV": -1.2}}, "shares_within_0.3_eV_of_the_valence_band_top_percent": {"O 2p": 70, "Pb 6s": 21, "Mo 4d": 4, "the rest": 5}, "shares_within_0.3_eV_of_the_conduction_band_bottom_percent": {"Mo 4d": 51, "O 2p": 27, "Hf 5d": 16, "the rest": 6}, "shares_of_the_highest_filled_state_percent": {"O 2p": 70, "Pb 6s": 21, "Mo 4d": 4, "the rest": 5}, "shares_of_the_lowest_empty_state_percent": {"Mo 4d": 51, "O 2p": 25, "Hf 5d": 18, "the rest": 5}}, "ground_state": {"method": "r²SCAN", "program": "our DFT code", "energy_above_hull_meV_per_atom": 12, "magnetic_order": "none"}, "notes_on_the_results": {"notes": ["The highest energy at which K 3p holds most of the states is −11.67 eV, and the next band begins 0.65 eV above that."]}, "run_times": {"this_property": ["Our DFT code, r²SCAN single point with density of states (74 atoms, 3×3×3 k-mesh, 7×7×7 k-mesh for the density of states): 9.2 min on 16 vCPUs (Intel Xeon)."]}}